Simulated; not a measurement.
{"material": "amorphous SiO₂/largely crystalline HfO₂ with an oxide layer of 75% Sn and 25% Ca", "family": "dipole layers between amorphous silica and largely crystalline hafnia", "design": {"dopant": "Ca", "codopant": "Sn", "share": 75}, "added_cations_1e14_per_cm2": {"Ca": 1.81, "Sn": 5.44}, "method": "Learned potentials made this structure. NEP89 quenched the two films, and PET-MAD relaxed them, and then, with every mass set to 25 u, melted the middle of the stack at 5000 K, held it at 3200 K for 4.5 ps, cooled it to 1400 K in 9 ps and then to 100 K, and relaxed it. r²SCAN at 500 eV (PAW, Γ point, dipole correction) then relaxed it for up to 12 steps, towards 0.12 eV/Å. Atoms tagged 0 stayed where the potentials put them, and those tagged 2 moved as one body. The undoped stacks' and crystalline oxides' values were calculated beforehand in the DFT code, with the same PAW files. A threshold shift is the vacuum step of a blank, which is the same stack with a layer of HfO₂, less this stack's.", "check_against_measurements": "This method missed its check: for six elements, differences between mean shifts were 0.32 V off, where 0.25 was allowed and predicting no change gives 0.44. That supports a large change's direction, and not its size. The other quantities are unchecked. No measured shift was compared for Ca. No measured shift was compared for Sn.", "limits": "There is no silicon channel, gate metal or fixed charge, and the layer was put at the interface by hand. The potentials have no explicit long-range electrostatics. PET-MAD's energies favour large dipoles more than r²SCAN's do, so it probably exaggerates differences between layers. The slab's free faces can set its gap. The melt's height is fixed by an assumed volume for each oxide, which the added thickness mostly repeats.", "note": "This is one small glass. Its step scatters from glass to glass by 0.6 to 1.2 V, depending on the layer, so only the mean of many is a prediction. A state's shares are as the DFT code divides it among the atoms, and another division would give other shares.", "zero_of_the_shifts": "The blank only adds HfO₂ to HfO₂, which should shift nothing, yet its vacuum step lies 0.26 ± 0.05 V from that of the stack with no layer, for an unknown cause. So the zero of these shifts is unsure by about that much, and those from the blank were mostly more negative than the measured ones. This layer's mean shift is negative from the blank and positive from the stack with no layer, so the calculation doesn't show which way it moves a threshold.", "threshold_shift_of_all_cells_V": {"mean": -0.205, "standard_error": 0.081, "cells": 120, "mean_from_the_stack_with_no_layer": 0.043}, "r2SCAN": {"vacuum_step_hafnia_less_silica_eV": -0.747, "slab_gap_eV": 2.784, "highest_filled_state_shares": {"O": 0.95, "Si": 0.0, "Hf": 0.05, "Sn": 0.0, "Ca": 0.0}, "lowest_empty_state_shares": {"O": 0.6, "Si": 0.02, "Hf": 0.03, "Sn": 0.34, "Ca": 0.01}, "threshold_shift_V": -0.943, "largest_force_left_eV_per_angstrom": 0.093, "dopants": {"Ca": {"effective_coordination_number": 5.27, "oxygen_bond_angstrom": 2.306, "share_of_its_oxygens_on_Si": 0.27, "share_of_its_oxygens_on_Hf": 0.73}, "Sn": {"effective_coordination_number": 4.66, "oxygen_bond_angstrom": 2.004, "share_of_its_oxygens_on_Si": 0.24, "share_of_its_oxygens_on_Hf": 0.52}}, "Si_O_Si_bridges": 45, "oxygens_on_one_Si": 6, "O_O_bonds": 0}, "structure_from_the_learned_potentials": {"cell_angstrom": [10.5, 10.5, 29.0], "elements": "O O O O O O O O O Si O O Si Si O Si Si Si O O O O O O O Si O O O O O Si O O O O O O O O O O Si Si Si O Si O O O Si O O O Si Si O O Si Si Si O Si O Si Si O O Si O Si Si O Hf O O O O O O O Hf Hf O O O Hf Hf O Hf O O O Hf Hf O Hf O O O Hf O O O O O O Hf O O O O Hf O O Hf O Hf Hf O O O O Hf O Hf O O O O O Hf O Hf Hf O Hf Hf O Hf O Hf O O O Sn Sn O Ca O O O O O Sn Ca O O O O O Sn Sn O O Sn", "tags": "1001000100101011101011011101100011011110001100100000001011101111101100002221211212211121211222111111121212112122211111221221121112222212212221221111111111111111111111", "positions_angstrom": [[4.158, 0.789, 9.518], [7.977, 2.748, 6.815], [0.426, 9.484, 7.397], [2.773, 9.967, 12.67], [2.584, 2.646, 5.687], [4.185, 0.449, 6.148], [9.515, 9.741, 5.21], [1.555, 5.641, 9.763], [2.039, 4.202, 7.714], [7.746, 1.691, 8.01], [8.431, 0.428, 11.55], [6.371, 1.012, 7.554], [2.607, 1.218, 9.398], [0.568, 9.525, 5.771], [6.357, 2.059, 11.918], [5.336, 5.181, 9.669], [1.711, 5.84, 11.339], [9.56, 9.828, 8.185], [6.334, 10.296, 10.323], [1.297, 8.131, 5.273], [8.59, 6.021, 10.176], [1.75, 0.16, 10.276], [8.597, 4.931, 5.573], [0.337, 6.596, 11.719], [7.524, 2.064, 9.585], [2.304, 2.861, 11.737], [0.085, 3.268, 6.185], [8.054, 6.43, 15.274], [5.572, 6.549, 10.552], [8.351, 9.051, 7.429], [9.152, 0.88, 8.015], [5.559, 10.349, 6.806], [3.753, 2.504, 12.364], [1.829, 4.381, 12.074], [2.138, 6.81, 7.449], [2.384, 2.668, 10.112], [9.668, 9.42, 9.723], [0.186, 9.812, 12.166], [10.375, 7.274, 14.884], [9.245, 4.48, 8.157], [2.243, 1.184, 7.84], [7.773, 6.522, 7.524], [9.211, 6.652, 11.558], [4.463, 7.485, 11.324], [9.147, 3.828, 6.649], [1.614, 5.299, 5.39], [5.214, 3.174, 12.202], [8.038, 7.598, 5.188], [1.598, 0.23, 5.438], [6.657, 4.666, 8.784], [1.607, 3.85, 6.195], [4.051, 5.562, 8.707], [10.165, 6.702, 6.553], [6.602, 9.758, 5.667], [7.132, 1.113, 10.856], [1.216, 6.734, 6.114], [1.33, 1.711, 12.35], [5.074, 7.893, 12.768], [4.974, 9.892, 9.55], [2.69, 1.112, 6.27], [9.442, 5.994, 14.468], [3.06, 6.688, 11.607], [9.34, 9.611, 11.299], [4.181, 8.758, 10.377], [1.548, 0.131, 11.902], [8.066, 5.465, 8.705], [5.086, 4.097, 10.855], [8.695, 8.183, 11.729], [8.619, 6.443, 6.152], [5.19, 9.317, 8.038], [2.451, 5.576, 8.462], [8.099, 9.102, 5.818], [5.552, 3.93, 21.995], [4.083, 7.43, 23.382], [2.787, 2.183, 23.757], [4.235, 5.524, 19.684], [5.229, 9.18, 23.808], [6.917, 9.169, 20.076], [9.695, 3.828, 18.093], [8.082, 3.931, 21.805], [8.466, 9.88, 15.583], [6.669, 5.68, 22.286], [1.418, 2.183, 22.282], [1.66, 2.196, 20.149], [0.524, 2.042, 16.245], [4.444, 3.71, 17.819], [1.419, 9.182, 22.28], [8.215, 8.099, 16.396], [10.48, 2.18, 23.809], [3.177, 0.423, 19.734], [6.883, 5.747, 20.108], [2.788, 9.184, 23.755], [2.786, 5.686, 23.756], [4.082, 0.43, 23.385], [8.365, 4.005, 19.672], [6.921, 3.91, 18.275], [3.025, 3.886, 19.599], [9.406, 2.198, 20.033], [5.901, 10.345, 13.94], [1.797, 5.679, 20.118], [5.639, 9.126, 18.471], [2.832, 7.432, 21.798], [4.575, 7.416, 18.166], [5.227, 5.679, 23.808], [1.667, 9.254, 20.12], [8.037, 5.683, 23.762], [4.171, 9.129, 19.967], [5.748, 2.133, 18.472], [0.302, 3.932, 21.996], [4.222, 2.219, 19.894], [0.303, 7.432, 21.995], [10.481, 9.182, 23.808], [9.333, 7.431, 23.388], [6.912, 2.07, 20.14], [1.879, 0.562, 18.141], [5.686, 5.607, 18.256], [9.648, 7.78, 17.796], [0.451, 9.297, 18.489], [4.081, 3.929, 23.386], [8.083, 0.431, 21.803], [9.462, 9.144, 19.935], [8.039, 2.183, 23.763], [8.084, 7.43, 21.804], [0.307, 2.224, 18.56], [9.412, 5.758, 19.879], [6.67, 2.182, 22.288], [1.828, 7.708, 18.031], [0.971, 9.474, 16.258], [7.147, 7.284, 18.053], [2.832, 0.432, 21.799], [5.554, 0.432, 21.996], [9.335, 0.43, 23.386], [0.304, 0.431, 21.992], [1.418, 5.683, 22.282], [3.11, 7.354, 19.637], [5.229, 2.18, 23.812], [6.67, 9.181, 22.285], [8.344, 0.43, 19.691], [5.556, 7.43, 21.994], [9.332, 3.931, 23.389], [8.038, 9.184, 23.76], [8.346, 7.396, 19.728], [2.83, 3.932, 21.801], [10.48, 5.682, 23.81], [3.687, 0.205, 15.415], [6.693, 0.256, 15.71], [1.214, 3.906, 15.904], [5.981, 2.083, 16.22], [6.084, 6.203, 14.082], [3.324, 7.827, 14.835], [1.829, 5.711, 16.321], [1.754, 3.693, 18.006], [2.892, 2.948, 15.32], [5.46, 5.394, 16.099], [4.166, 9.399, 13.943], [0.465, 5.736, 18.327], [6.215, 8.931, 16.446], [9.812, 0.463, 18.223], [8.747, 5.89, 12.941], [7.086, 0.452, 18.039], [10.139, 4.586, 14.836], [1.676, 7.628, 15.849], [1.996, 0.713, 16.111], [4.588, 0.371, 18.2], [5.463, 3.986, 13.616], [4.752, 3.599, 15.68]]}, "structure_after_r2SCAN": {"cell_angstrom": [10.5, 10.5, 29.0], "elements": "O O O O O O O O O Si O O Si Si O Si Si Si O O O O O O O Si O O O O O Si O O O O O O O O O O Si Si Si O Si O O O Si O O O Si Si O O Si Si Si O Si O Si Si O O Si O Si Si O Hf O O O O O O O Hf Hf O O O Hf Hf O Hf O O O Hf Hf O Hf O O O Hf O O O O O O Hf O O O O Hf O O Hf O Hf Hf O O O O Hf O Hf O O O O O Hf O Hf Hf O Hf Hf O Hf O Hf O O O Sn Sn O Ca O O O O O Sn Ca O O O O O Sn Sn O O Sn", "tags": "1001000100101011101011011101100011011110001100100000001011101111101100002221211212211121211222111111121212112122211111221221121112222212212221221111111111111111111111", "positions_angstrom": [[4.075, 0.706, 9.579], [7.977, 2.748, 6.815], [0.426, 9.484, 7.397], [2.727, 9.901, 12.486], [2.584, 2.646, 5.687], [4.185, 0.449, 6.148], [9.515, 9.741, 5.21], [1.534, 5.638, 9.75], [2.039, 4.202, 7.714], [7.746, 1.691, 8.01], [8.386, 0.399, 11.541], [6.371, 1.012, 7.554], [2.541, 1.174, 9.401], [0.568, 9.525, 5.771], [6.302, 2.004, 11.878], [5.313, 5.116, 9.661], [1.646, 5.791, 11.335], [9.56, 9.828, 8.185], [6.299, 10.249, 10.302], [1.297, 8.131, 5.273], [8.58, 6.053, 10.122], [1.604, 0.13, 10.202], [8.597, 4.931, 5.573], [0.267, 6.536, 11.723], [7.509, 2.038, 9.583], [2.202, 2.795, 11.713], [0.085, 3.268, 6.185], [7.777, 6.336, 15.088], [5.523, 6.4, 10.672], [8.351, 9.051, 7.429], [9.152, 0.88, 8.015], [5.559, 10.349, 6.806], [3.659, 2.376, 12.272], [1.748, 4.322, 12.055], [2.138, 6.81, 7.449], [2.283, 2.625, 10.089], [9.617, 9.387, 9.717], [0.119, 9.749, 12.16], [10.114, 7.171, 14.646], [9.245, 4.48, 8.157], [2.243, 1.184, 7.84], [7.773, 6.522, 7.524], [9.148, 6.632, 11.524], [4.398, 7.417, 11.322], [9.147, 3.828, 6.649], [1.614, 5.299, 5.39], [5.103, 3.06, 12.084], [8.038, 7.598, 5.188], [1.598, 0.23, 5.438], [6.657, 4.666, 8.784], [1.607, 3.85, 6.195], [4.051, 5.562, 8.707], [10.165, 6.702, 6.553], [6.602, 9.758, 5.667], [7.093, 1.067, 10.833], [1.216, 6.734, 6.114], [1.221, 1.646, 12.316], [4.99, 7.891, 12.743], [4.93, 9.836, 9.557], [2.69, 1.112, 6.27], [9.176, 5.893, 14.322], [3.002, 6.62, 11.625], [9.275, 9.573, 11.292], [4.164, 8.626, 10.292], [1.458, 0.077, 11.832], [8.066, 5.465, 8.705], [4.979, 3.929, 10.705], [8.627, 8.152, 11.721], [8.619, 6.443, 6.152], [5.19, 9.317, 8.038], [2.451, 5.576, 8.462], [8.099, 9.102, 5.818], [5.106, 3.88, 21.68], [3.637, 7.38, 23.067], [2.341, 2.133, 23.442], [3.808, 5.477, 19.403], [4.783, 9.13, 23.493], [6.478, 9.137, 19.753], [9.257, 3.764, 17.8], [7.636, 3.882, 21.49], [8.139, 9.801, 15.337], [6.223, 5.63, 21.97], [0.972, 2.133, 21.967], [1.221, 2.148, 19.83], [0.202, 1.992, 15.918], [4.016, 3.684, 17.521], [0.974, 9.132, 21.965], [7.788, 8.042, 16.139], [10.035, 2.13, 23.494], [2.748, 0.376, 19.436], [6.456, 5.727, 19.795], [2.342, 9.135, 23.44], [2.34, 5.636, 23.441], [3.637, 0.38, 23.07], [7.948, 3.953, 19.366], [6.488, 3.872, 18.005], [2.591, 3.846, 19.307], [8.98, 2.138, 19.726], [5.603, 10.503, 13.76], [1.353, 5.627, 19.788], [5.187, 9.067, 18.158], [2.387, 7.382, 21.482], [4.125, 7.362, 17.855], [4.782, 5.629, 23.492], [1.232, 9.202, 19.81], [7.591, 5.633, 23.446], [3.736, 9.071, 19.652], [5.303, 2.101, 18.187], [-0.144, 3.883, 21.68], [3.781, 2.185, 19.601], [-0.142, 7.382, 21.68], [10.035, 9.132, 23.493], [8.888, 7.382, 23.072], [6.481, 1.993, 19.824], [1.451, 0.486, 17.841], [5.262, 5.578, 17.982], [9.208, 7.726, 17.52], [0.02, 9.242, 18.19], [3.636, 3.879, 23.07], [7.637, 0.382, 21.488], [9.037, 9.104, 19.642], [7.593, 2.134, 23.447], [7.638, 7.381, 21.488], [-0.124, 2.165, 18.244], [8.986, 5.715, 19.56], [6.224, 2.132, 21.972], [1.396, 7.65, 17.734], [0.574, 9.379, 15.952], [6.694, 7.282, 17.756], [2.386, 0.382, 21.484], [5.109, 0.382, 21.68], [8.889, 0.38, 23.071], [-0.142, 0.382, 21.676], [0.972, 5.633, 21.966], [2.676, 7.294, 19.341], [4.783, 2.131, 23.497], [6.225, 9.131, 21.97], [7.921, 0.378, 19.388], [5.111, 7.381, 21.679], [8.887, 3.881, 23.074], [7.592, 9.134, 23.445], [7.918, 7.352, 19.433], [2.384, 3.882, 21.486], [10.034, 5.632, 23.495], [3.333, 0.176, 15.265], [6.43, 0.276, 15.525], [0.973, 3.839, 15.63], [5.622, 2.082, 15.986], [5.887, 6.09, 13.851], [3.025, 7.803, 14.618], [1.587, 5.646, 16.025], [1.331, 3.636, 17.696], [2.613, 2.98, 14.928], [5.138, 5.374, 15.845], [4.004, 9.362, 13.89], [0.016, 5.674, 17.986], [5.772, 8.91, 16.086], [9.38, 0.408, 17.906], [8.555, 5.789, 12.782], [6.677, 0.401, 17.695], [9.81, 4.474, 14.716], [1.38, 7.557, 15.602], [1.574, 0.59, 15.813], [4.175, 0.333, 17.933], [5.293, 3.929, 13.456], [4.432, 3.588, 15.414]]}, "run_times": ["melt and quench of 2 cells with the learned potential PET-MAD, 64 runs (166 atoms): 2,030 to 5,473 s each on 4 vCPUs (AMD EPYC, Intel Xeon).", "r²SCAN relaxation, 126 runs (166 atoms): 122 to 878 s each on 16 vCPUs (AMD EPYC, Intel Xeon).", "HSE06 single point, 4 runs (166 atoms): 543 to 712 s each on 16 vCPUs (AMD EPYC, Intel Xeon)."]}